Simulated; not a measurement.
{"formula": "Ni4GaAl3", "space_group": "P4/mmm", "property": "relaxed structure and formation energy", "method": {"name": "r²SCAN", "program": "dft", "known_error": "On alloys and other crystals with few anions or none in our tests, it missed measured formation enthalpies by 0.05 eV per atom and volumes by 1.5% on average. Its competing phases and elements may have used any of our builds. Put on one zero, their energies agreed within 0.13 meV per atom in nine of ten, but about one magnetic run in fifty ended in another state."}, "notes": ["A learned potential took the relaxation's first steps, and DFT finished it. No distortion of lower symmetry was looked for, except any that an order of spins or orbitals brings, so the crystal may be unstable against one.", "The hull is built from a list of measured and predicted phases of these elements, in the same method. Most of those were relaxed by a learned potential and then loosely by DFT, which in a few left the potential's cell as it was.", "In our tests the cohesive energies of 22 transition metals missed by 0.4 eV per atom on average, and a compound carries its elements' errors in proportion.", "The states at the Fermi level are averaged over about 0.1 eV.", "A label such as Ni1 counts that element's sites, in the structure's order.", "The formation energy is relative to ferromagnetic fcc Ni, α-Ga and fcc Al.", "Our list of phases has no other structure of this formula, so none was compared."], "structure": {"cell": {"a": 2.872, "c": 11.423}, "sites": [["Ni", "2g", 0, 0, 0.1255], ["Ni", "2g", 0, 0, 0.3751], ["Ga", "1c", 0.5, 0.5, 0], ["Al", "1d", 0.5, 0.5, 0.5], ["Al", "2h", 0.5, 0.5, 0.2505]], "relaxed_in": "r²SCAN", "before_relaxation": {"source": "a calculated one from the Alexandria database", "space_group": "P4/mmm", "cell": {"a": 2.899, "c": 11.576}, "sites": [["Ni", "2g", 0, 0, 0.1269], ["Ni", "2g", 0, 0, 0.3756], ["Ga", "1c", 0.5, 0.5, 0], ["Al", "1d", 0.5, 0.5, 0.5], ["Al", "2h", 0.5, 0.5, 0.2512]]}}, "values": {"formation_energy_eV_per_atom": -0.6, "energy_above_hull_meV_per_atom": 8, "cohesive_energy_eV_per_atom": 4.63, "band_gap_eV": 0.0, "states_at_fermi_level_per_eV_per_atom": 0.4, "unenhanced_sommerfeld_coefficient_mJ_per_K2_per_mol_of_atoms": 0.94, "density_g_per_cm3": 6.79, "volume_Å3_per_atom": 11.78, "magnetic_order": "none", "dimensions_of_bonding": 3, "is_polar": false, "nearest_neighbours_Å": {"Ni–Al": 2.48, "Ni–Ga": 2.49}, "neighbours": {"Ni1": "4 Al at 2.48 Å, 4 Ga at 2.49 Å and 6 Ni (1 at 2.85 and 5 at 2.87 Å)", "Ni2": "8 Al at 2.48 Å and 6 Ni (2 at 2.85 and 4 at 2.87 Å)", "Ga": "8 Ni at 2.49 Å, 2 Al at 2.86 Å and 4 Ga at 2.87 Å", "Al1": "8 Ni at 2.48 Å and 6 Al (2 at 2.85 and 4 at 2.87 Å)", "Al2": "8 Ni at 2.48 Å, 5 Al (1 at 2.85 and 4 at 2.87 Å) and 1 Ga at 2.86 Å"}, "lowest_mixture_of_other_formulas": [{"formula": "NiAl", "space_group": "Pm-3m", "share_of_atoms": 0.75, "formation_energy_eV_per_atom": -0.676, "structure_is_from": "the Materials Project"}, {"formula": "NiGa", "space_group": "P6/mmm", "share_of_atoms": 0.25, "formation_energy_eV_per_atom": -0.402, "structure_is_by_analogy": true}], "energy_above_that_mixture_meV_per_atom": 8}, "notes_on_the_results": {"notes": ["The NiGa in the mixture lies 41 meV per atom below a measured form, which is in space group Pm-3m (COD 1523760).", "The relaxed crystal is itself among the listed phases, one from Alexandria.", "No lower state came from starting with parallel spins."]}, "run_times": {"relaxation_and_ground_state": ["The learned potential PET-OMat, first guess at the structure, which DFT may not use (8 atoms): 11 s on 4 vCPUs (Intel Xeon).", "r²SCAN single point, 5 runs (8 atoms): from 5 s (324 k-points, light settings) to 9 s (324 k-points, spin-polarised, light settings) on 4 vCPUs, summing to 37 s.", "r²SCAN relaxation (8 atoms, 392 k-points, 6 steps): 13 s on 4 vCPUs (Intel Xeon).", "r²SCAN single point with band energies (8 atoms, 484 k-points, bands at 207 k-points): 14 s on 4 vCPUs (Intel Xeon).", "Together these used 5.0 vCPU-minutes."]}}